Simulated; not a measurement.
{"material": "amorphous Si₅Te₅₀S₄₅", "nominal_atomic_percent": {"S": 45.0, "Si": 5.0, "Te": 50.0}, "how_its_cells_were_made": "A learned potential (a NEP) cooled 6 melts of about 100 atoms (starting temperature 1200 K) at 0.7 K/ps, under 0.3 GPa, and another, PET-MAD, annealed them. VASP, in r²SCAN+rVV10 without spin, then relaxed each glass's atoms and volume at 0 K. The melts were cooled under a load, which was chosen to bring six trial glasses near their measured densities. So fast a quench leaves more disorder than a real glass has, and the composition may really crystallise or unmix.", "cell": "Number 4 of 6. One cell's values scatter about the glass's.", "atoms_in_the_cell": {"S": 45, "Si": 5, "Te": 50}, "structure": {"method": "A learned potential's quench, last relaxed in r²SCAN+rVV10 by our DFT code.", "cubic_cell_side_angstrom": 14.677, "positions_angstrom": {"S": [[3.75, 7.44, 4.85], [10.76, 8.45, 13.31], [12.98, 8.39, 9.66], [7.07, 5.19, 14.42], [3.49, 1.58, 8.59], [7.31, 6.97, 7.86], [6.04, 9.99, 5.93], [6.99, 11.89, 11.93], [3.49, 4.99, 11.27], [0.75, 7.08, 1.16], [0.45, 6.47, 11.51], [0.3, 8.38, 14.32], [8.31, 12.74, 6.39], [1.51, 7.17, 8.31], [5.56, 1.32, 2.43], [11.16, 5.21, 0.68], [12.91, 5.3, 7.44], [1.48, 9.72, 10.33], [0.28, 13.59, 6.4], [4.58, 9.19, 9.01], [8.88, 10.02, 1.28], [13.05, 13.29, 7.01], [5.92, 11.15, 1.43], [10.28, 0.73, 5.26], [3.42, 3.77, 5.89], [3.52, 7.77, 13.82], [2.85, 0.43, 5.49], [2.42, 10.21, 6.81], [11.1, 6.9, 12.04], [6.08, 1.2, 6.5], [13.87, 4.64, 5.74], [13.95, 2.09, 11.48], [8.16, 3.23, 8.99], [13.33, 3.9, 8.86], [5.53, 13.14, 4.38], [5.88, 1.69, 0.48], [14.44, 1.76, 2.49], [5.86, 5.48, 1.38], [13.88, 7.4, 12.91], [8.34, 6.74, 14.33], [8.75, 14.61, 13.38], [1.6, 2.33, 8.42], [9.38, 1.55, 1.9], [4.88, 12.54, 7.6], [5.48, 6.37, 4.79]], "Si": [[4.09, 1.83, 6.54], [0.36, 7.94, 9.95], [4.49, 10.47, 7.31], [6.31, 12.11, 6.06], [2.5, 9.04, 8.59]], "Te": [[7.28, 12.75, 2.71], [6.05, 4.06, 10.31], [8.85, 1.24, 11.35], [12.37, 11.07, 1.26], [10.72, 8.88, 2.23], [1.43, 1.06, 0.77], [13.03, 10.23, 8.07], [6.37, 14.2, 13.94], [0.0, 4.17, 1.97], [12.58, 1.75, 7.83], [7.08, 8.78, 13.42], [7.86, 1.17, 3.7], [5.41, 5.58, 8.05], [11.98, 2.79, 5.24], [5.51, 1.25, 11.72], [9.22, 6.75, 10.39], [2.66, 12.96, 11.03], [3.86, 11.62, 13.08], [0.66, 1.35, 6.29], [13.59, 11.24, 12.24], [7.42, 13.19, 10.01], [3.29, 6.09, 0.93], [10.23, 13.08, 9.73], [12.46, 0.51, 12.42], [3.68, 8.63, 2.72], [10.46, 10.16, 4.88], [9.92, 3.74, 12.31], [14.07, 8.32, 3.88], [6.54, 8.92, 2.15], [14.18, 10.98, 3.42], [13.48, 12.63, 9.62], [11.45, 13.69, 4.1], [10.42, 14.05, 1.48], [9.03, 5.99, 3.75], [14.4, 3.52, 13.66], [11.57, 2.88, 14.38], [14.28, 13.49, 13.84], [2.85, 13.64, 1.96], [2.79, 0.81, 12.15], [1.94, 11.5, 0.45], [10.82, 10.58, 12.02], [4.86, 4.16, 3.92], [2.95, 3.93, 13.34], [12.03, 8.14, 5.89], [8.1, 9.26, 10.82], [5.13, 7.09, 12.2], [7.72, 3.26, 6.64], [11.98, 5.09, 2.92], [9.23, 5.85, 6.49], [9.69, 11.11, 7.68]]}}, "density": {"method": "The volume that VASP's r²SCAN+rVV10 gave after the learned potential's quench.", "known_error": "It was about 4% under the measured density in 32 chalcogenide glasses and films.", "g_per_cm3": 4.18}, "thermal_conductivity": {"method": "Calculated by the harmonic theory of Allen and Feldman, in r²SCAN+rVV10 without spin, by our plane-wave PAW DFT code. That relaxed the cell's atoms again at its volume, to 0.003 eV/Å, and found its force constants by perturbation theory, at 300 eV and Γ. They were interpolated to 4×4×4 wavevectors, with the long-ranged forces of the Born charges. A mode's diffusivity sums its couplings to the others by the heat flux, and we gave that sum's delta function a Gaussian's standard deviation of 0.39 meV, which is four spacings of the lower half of the modes. The modes have Bose–Einstein statistics, and the structure is frozen at every temperature. Anharmonicity, the long free paths of sound waves, any electrons' heat and a film's interfaces are left out.", "known_error": "It usually reads low, and it failed its check on changes. For about 35 chalcogenide glasses and films at room temperature, it gave a median of about 0.75 of the measured value, and 0.6 to 1.15 for eight in ten. Most bulk selenides read about 0.7, as did Ge₂Sb₂Te₅, the best-measured film, while one laboratory's films and two Te-rich glasses mostly read high. It followed the changes among bulk Ge–Ga–Se glasses, but among like tellurides it did worse than assuming none. Other temperatures are unchecked, and many such glasses soften or crystallise below 600 K.", "at_300_k_w_per_m_k": 0.137, "along_x_y_and_z_at_300_k_w_per_m_k": [0.142, 0.129, 0.14], "by_temperature_w_per_m_k": {"100 K": 0.125, "150 K": 0.132, "200 K": 0.135, "250 K": 0.136, "300 K": 0.137, "400 K": 0.138, "500 K": 0.138, "600 K": 0.139}}, "dielectric_response": {"method": "Perturbation theory in r²SCAN+rVV10 by our DFT code, on one shifted k-point, with the ions' part from the harmonic modes at Γ. One soft mode can dominate that part in a cell.", "known_error": "These weren't checked against measurements, and defect levels in a quenched cell's gap can inflate them. In 99 chalcogenide cells the electronic constant was a median 6% above that of a method in VASP, and the static one 9%. In this cell, the program warned that the k-points may be too few for this response.", "electronic_dielectric_constant": 12.3, "static_dielectric_constant": 34.2, "mean_born_charges_e": {"S": -1.25, "Si": 2.92, "Te": 0.83}}, "run_times": ["r²SCAN+rVV10 relaxation, perturbation theory with a field and Allen–Feldman sums in our DFT code (100 atoms): 874 s on 16 vCPUs (AMD EPYC)."]}